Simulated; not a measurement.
{"formula": "Li3AlF6", "space_group": "Pna2_1", "property": "point defect", "of": {"defect": "Mg on Al's site"}, "method": {"name": "HSE06 supercell at one k-point, with the atoms held where r²SCAN left them after a search in PBEsol, and corrected for its size", "program": "VASP 6.6.1, with our DFT code for the band gap and the permittivities, and pydefect 0.10.1 for the correction", "known_error": "Only two deep acceptors' levels were checked, which were 0.06 and 0.13 eV deeper than measured; it binds localised holes less deeply than our study in r²SCAN, by up to 2 eV in the widest gaps."}, "notes": ["Charges from +1 to −1 were calculated, in a supercell of 80 atoms whose images lie 9.5 Å apart. There, at one mean-value k-point, away from Γ, VASP relaxed nine defect structures with PBEsol, and then, with r²SCAN, the best at each charge that the defect held. A relaxation stops, often at its first step in the second functional, once it is predicted to gain under 4 meV more in the first or 8 meV in the second, and that gain is counted. One that runs out of steps may have up to 50 meV left. The size correction (after Kumagai and Oba) uses a static permittivity of 6.8 to 7.7 by axis.", "Only the nearest neighbours are listed, so longer bonds may be left out.", "The remaining notes are on the crystal's structure and ground state.", "The gap of a halide in r²SCAN is typically 25 to 35% too narrow, by our tests."], "caution": "Some of these results are doubtful; see the notes after them.", "values": {"host_band_gap_eV": 10.7, "stable_charges": [0, -1], "further_charges_may_be_stable": true, "transition_levels": [{"charges": "0/-1", "above_valence_band_eV": 1.11, "below_conduction_band_eV": 9.59}]}, "structure": {"cell": {"a": 9.433, "b": 8.188, "c": 4.853}, "sites": [["Li", "4a", 0.1041, 0.0474, 0], ["Li", "4a", 0.1253, 0.6452, 0.4892], ["Li", "4a", 0.1464, 0.4517, 0.994], ["Al", "4a", 0.1285, 0.2597, 0.496], ["F", "4a", 0.0127, 0.4101, 0.6645], ["F", "4a", 0.0241, 0.257, 0.1847], ["F", "4a", 0.0279, 0.0971, 0.6445], ["F", "4a", 0.2255, 0.4334, 0.356], ["F", "4a", 0.237, 0.2659, 0.8009], ["F", "4a", 0.2458, 0.1173, 0.3221]], "relaxed_in": "r²SCAN", "starting_structure": "a calculated one from the Materials Project"}, "ground_state": {"method": "r²SCAN", "program": "our DFT code", "energy_above_hull_meV_per_atom": 0, "magnetic_order": "none"}, "notes_on_the_results": {"notes": ["VASP then ran HSE06 on two of the defect's structures and on the perfect cell, with the atoms held. Those are the states that were stable in r²SCAN or might become so, and the hybrid hasn't tested any other charge. The valence-band top is the perfect cell's highest level, moved by r²SCAN's step from its k-point to the true top, and the gap of 10.7 eV is HSE06's by our DFT code.", "As the Fermi level rises through the gap, the defect's charge goes from 0 to −1. (0/−1) lies 1.11 eV above the valence-band top and 9.59 eV below the conduction-band bottom. No positive state was found to be stable in the gap (but no starting structure put a second hole into the first one's distortion).", "Counting from the valence-band top, the study from r²SCAN's energies, in the same gap, has (0/−1) at 3.32 eV. That study's energy at a charge of 0 isn't plain r²SCAN's, whose self-interaction tends to spread a carrier. The trapped hole's energy is taken from its orbital, as calculated in the same structure without that carrier.", "At a charge of −1, it has 6 F at 1.92 to 1.99 Å, where Al had 6 F at 1.79 to 1.84 Å. At a charge of 0, with one unpaired electron and 80% of the atoms' spin on one F, it has 6 F at 1.88 to 2.19 Å, where Al had 6 F at 1.79 to 1.84 Å.", "With self-interaction taken out, the study in r²SCAN traps a hole 3.32 eV from the valence-band top, at a charge of 0. Methods can differ by half an eV or more on such a carrier, even on one structure.", "HSE06 often makes so wide a gap too narrow, by a few tenths of an eV or, in the widest, by over 2 eV, so levels may lie further from one edge or both than is given, and one just inside the true gap may be missed.", "Another form of this crystal is 2 meV per atom lower, so this one may be unstable to a distortion that this supercell can't hold."]}, "run_times": {"this_property": ["Our DFT code, r²SCAN single point (40 atoms, 45 k-points): 24 s on 4 vCPUs (Intel Xeon).", "Our DFT code, HSE06 single point (40 atoms, 16 k-points): 1.8 min on 16 vCPUs (AMD EPYC).", "Our DFT code, r²SCAN single point with band energies (40 atoms, 54 k-points, bands at 4 k-points): 10 s on 16 vCPUs (AMD EPYC).", "Our DFT code, r²SCAN DFPT Γ-point phonons, permittivity and Born charges with their ground state (40 atoms, 45 k-points, further k-points of its own for the field's response): 2.6 min on 16 vCPUs (AMD EPYC).", "pydefect, finite-size charge corrections, 18 runs: 2 to 3 s each on 4 vCPUs, summing to 40 s.", "Its runs, timed or not, include those on the perfect crystal, and the semilocal search for the defect's structures."]}}